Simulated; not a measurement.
{"material": "rock-salt BaO with 1 Mg for Ba in 16 formula units, stress-free", "wanted": "its energy against competing phases", "series": ["rock-salt MO with 1 Mg for M in 16 formula units, stress-free: M changes", "rock-salt BaO with n times 1 Mg for Ba, with its cations in a quasi-random order, stress-free: the share changes", "rock-salt BaO with 1 M for Ba in 16 formula units, stress-free: M changes"], "method": "Plane-wave PAW DFT in VASP 6.6.1 (a patched build, r10), at 0 K and without spin, in a neutral periodic cell, Ba₁₅MgO₁₆. It has a cutoff of 600 eV, mostly the GW potentials, a correction for Pulay stress, and 16 k-points, moved a quarter of a step off Γ. The learned potential PET-MAD searched for distortions from 34 shaken starts, and PBEsol relaxed its lowest minimum. Each functional relaxed the atoms and the lattice itself, and went on downhill wherever a vibration at Γ was unstable, alone or with a strain, whose stiffness was taken from the learned potential. So only distortions with this cell's period were tried. Each other phase has its own search and relaxations, in a cell and on a k-mesh of its own. HSE06's energies are for the r²SCAN+rVV10 structures, as PBEsol's on a fine k-mesh plus the hybrid's change from it on a coarse one.", "definitions": "A formula unit is that of the undoped host, BaO, with its share of any added or missing atoms. Energies have no zero-point or thermal part, and no surfaces. A cell's framework is the bonds of the cations on Ba's sites, up to 1.3 times each one's mean length. The cell counts as its phase while it keeps most of the ideal framework's bonds, gains few others, and keeps roughly its shape, so it may be tilted, distorted, or rebuilt around a dopant. Coordinations are Hoppe's effective ones. Other compounds of these elements, which weren't tried, may lie lower.", "known_errors": ["Against measurements, where the first method is judged by marks that were set beforehand.", "Whether (Be,Mg)O films grow as rock salt or as wurtzite, in r²SCAN+rVV10, PBEsol, the LDA and HSE06: it's right in 2, 2, 2 and 2 of 2 (mark 100%). That passes.", "No energy of splitting has a check against measurements.", "In four cases, finer k-meshes moved these energies by up to 1.5 meV per formula unit (6% of that difference), and HSE06's by up to 4 meV (1% of that one).", "A doped cell is one arrangement, and not an average over them. So the arrangement, and the cell's shape, can decide the sign of a change, and of a trend with the share.", "The learned potential slightly favours polar forms. Of the first 135 cells that were searched again from another seed, two ended lower, by 1 and 4 meV per formula unit. "], "a_formula_unit_could_split_into": {"rock-salt BaO": 0.937, "rock-salt MgO": 0.063}, "its energy over the compounds into which it could split, in meV per formula unit": {"r²SCAN+rVV10": 107.3, "PBEsol": 90.4, "LDA": 96.4, "HSE06": 96.1, "methods_agree_on_the_sign": "yes"}, "each_phase_in_r²SCAN+rVV10": {"rock-salt": {"space_group": "R3m", "a_b_c_A": [5.491, 5.491, 5.491], "volume_per_formula_unit_A3": 41.39, "mean_bond_A_and_coordination": {"Ba": [2.741, 5.8], "Mg": [1.966, 3.0]}, "framework's_bonds": {"ideal": 96, "lost": 3, "new": 0}, "largest_shift_from_an_ideal_site_A": 0.89, "HSE06_gap_eV": 3.59}, "rock-salt BaO": {"space_group": "Fm-3m", "a_b_c_A": [5.521, 5.521, 5.521], "volume_per_formula_unit_A3": 42.08, "mean_bond_A_and_coordination": {"Ba": [2.761, 6.0]}, "framework's_bonds": {"ideal": 48, "lost": 0, "new": 0}, "largest_shift_from_an_ideal_site_A": 0.0, "HSE06_gap_eV": 3.31}, "rock-salt MgO": {"space_group": "Fm-3m", "a_b_c_A": [4.187, 4.187, 4.187], "volume_per_formula_unit_A3": 18.35, "mean_bond_A_and_coordination": {"Mg": [2.093, 6.0]}, "framework's_bonds": {"ideal": 48, "lost": 0, "new": 0}, "largest_shift_from_an_ideal_site_A": 0.0, "HSE06_gap_eV": 6.66}}, "run_times": ["a search with the learned potential PET-MAD, 3 runs (16 to 32 atoms): 26 to 88 s each on 16 vCPUs (AMD EPYC).", "PBEsol relaxation in VASP, 2 runs (32 atoms): 475 to 791 s each on 32 vCPUs (AMD EPYC).", "PBEsol forces on displaced atoms in VASP, 3 runs (32 atoms): 1,992 to 2,114 s each on 32 vCPUs (AMD EPYC, Intel Xeon).", "r²SCAN+rVV10 relaxation in VASP, 2 runs (32 atoms): 1,249 to 2,078 s each on 32 vCPUs (AMD EPYC).", "PBEsol permittivity and Born charges by perturbation theory in VASP, 2 runs (32 atoms): 1,954 to 5,596 s each on 32 vCPUs (AMD EPYC).", "r²SCAN+rVV10 forces on displaced atoms in VASP, 7 runs (32 atoms): 1,052 to 2,276 s each on 32 vCPUs (AMD EPYC, Intel Xeon).", "r²SCAN+rVV10 relaxation under constant forces in VASP, 2 runs (32 atoms): 1,953 to 2,030 s each on 32 vCPUs (AMD EPYC).", "r²SCAN+rVV10 levels on a fine mesh in VASP (32 atoms): 666 s on 32 vCPUs (AMD EPYC).", "PBEsol relaxation under constant forces in VASP, 2 runs (32 atoms): 476 to 523 s each on 32 vCPUs (AMD EPYC).", "PBEsol levels on a fine mesh in VASP, 2 runs (32 atoms): 509 to 752 s each on 32 vCPUs (AMD EPYC).", "LDA relaxation in VASP (32 atoms): 430 s on 32 vCPUs (AMD EPYC).", "LDA forces on displaced atoms in VASP, 4 runs (32 atoms): 402 to 1,554 s each on 32 vCPUs (AMD EPYC).", "LDA permittivity and Born charges by perturbation theory in VASP (32 atoms): 3,144 s on 32 vCPUs (AMD EPYC).", "LDA relaxation under constant forces in VASP, 2 runs (32 atoms): 507 to 514 s each on 32 vCPUs (AMD EPYC).", "LDA levels on a fine mesh in VASP (32 atoms): 436 s on 32 vCPUs (AMD EPYC).", "HSE06 single point in VASP, 3 runs (16 to 32 atoms): 140 to 2,246 s each on 32 vCPUs (AMD EPYC).", "dielectric-dependent hybrid single point in VASP (32 atoms): 2,645 s on 32 vCPUs (AMD EPYC).", "PBEsol relaxation in VASP, 4 runs (16 atoms): 27 to 214 s each on 16 vCPUs (AMD EPYC, Intel Xeon).", "PBEsol forces on displaced atoms in VASP, 2 runs (16 atoms): 86 to 486 s each on 16 vCPUs (AMD EPYC).", "r²SCAN+rVV10 relaxation in VASP, 2 runs (16 atoms): 439 to 1,218 s each on 16 vCPUs (AMD EPYC).", "PBEsol permittivity and Born charges by perturbation theory in VASP, 2 runs (16 atoms): 111 to 1,070 s each on 16 vCPUs (AMD EPYC, Intel Xeon).", "r²SCAN+rVV10 forces on displaced atoms in VASP, 3 runs (16 atoms): 383 to 1,448 s each on 16 vCPUs (AMD EPYC).", "LDA relaxation in VASP, 2 runs (16 atoms): 36 to 287 s each on 16 vCPUs (AMD EPYC, Intel Xeon).", "LDA forces on displaced atoms in VASP, 2 runs (16 atoms): 42 to 439 s each on 16 vCPUs (AMD EPYC).", "PBEsol levels on a fine mesh in VASP, 2 runs (16 atoms): 38 to 188 s each on 16 vCPUs (AMD EPYC, Intel Xeon)."]}